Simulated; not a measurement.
{"formula": "FeAsS", "space_group": "P2_1/c", "property": "large polarons", "method": {"name": "r²SCAN, by Fröhlich's model and Feynman's solution of it, from the band masses, the Born charges and the vibrations at Γ", "program": "dft", "known_error": "In our tests on six simple semiconductors and halides, the electrons' coupling lay within 20% of the value that follows from measurements in five (listed by Devreese, arXiv:cond-mat/0004497) and was half of it in CuCl (whose measured phonon we took from memory), and holes, edges of d or f bands and compounds of Pb, Bi or Po weren't tested."}, "notes": ["Spin–orbit coupling is left out. Where the edge is made of the p, d or f levels of As, it can change a mass severalfold, and the other values change with the mass.", "Masses are in electron masses, at the polar phonons' energy from each band edge, and α is the Fröhlich coupling. The model leaves out short-range forces, which can trap a carrier whatever its α.", "Here k is in the reciprocal vectors of the cell that is given."], "caution": "Some of these results are doubtful; see the notes after them.", "structure": {"cell": {"a": 5.697, "b": 5.643, "c": 5.714, "beta": 111.72}, "sites": [["Fe", "4e", 0.2126, 0.0087, 0.2038], ["As", "4e", 0.3527, 0.6304, 0.1288], ["S", "4e", 0.1523, 0.1304, 0.8225]], "relaxed_in": "r²SCAN", "starting_structure": "a measured one from the Crystallography Open Database"}, "values": {"electron_frohlich_coupling": 0.411, "electron_polaron_binding_meV": 19, "electron_polaron_mass_m_e": 2.8, "hole_frohlich_coupling": null, "hole_polaron_binding_meV": null, "hole_polaron_mass_m_e": null, "mean_longitudinal_polar_phonon_meV": 47}, "ground_state": {"method": "r²SCAN", "program": "dft", "energy_above_hull_meV_per_atom": 5, "magnetic_order": "none"}, "notes_on_the_results": {"notes": ["ε∞ is 21.05 and ε₀ is 30.4, and 1/ε∞ − 1/ε₀, as a mean over directions, is 0.0146. The longitudinal polar modes that screen most lie between 34 and 59 meV.", "Electrons, at Γ: the conductivity mass is 2.6, and α uses ⟨√m⟩² = 2.7. Summed over the polar modes, α is 0.41, and with a mean phonon of 47 meV the length √(ħ/2mω) is 5.5 Å. That is only a few atomic spacings, so the model's values are rough. The polaron is bound by 19.3 meV, and its mass is 2.8.", "Holes, at the zone-boundary point k = (0, 0.5, 0.5): the conductivity mass is 2.1, and α uses ⟨√m⟩² = 2.5, over 2 bands. Summed over the polar modes, α is 0.40, and with a mean phonon of 47 meV the length √(ħ/2mω) is 5.7 Å. That is only a few atomic spacings, so the model's values are rough. The polaron is bound by 18.8 meV, and its mass is 2.4. With the band's anisotropy, the coupling is taken to add to the polaron's mass as α = 0.55 would in a round band. By direction and band, the masses run from about 0.83 to 16 or more, so one mass stands for them only roughly. None of these numbers for the holes counts as a value, since in r²SCAN another valley at a point near k = (0.49, 0, −0.28), or a flat stretch of the band, lies within 0.05 eV of their edge, and the model leaves that out.", "With so narrow a calculated gap, ε∞ and a light band's mass can be far off, and the polarons' values with them.", "The remaining notes are on the crystal's structure and ground state.", "At its size, the gap in r²SCAN is typically 20 to 40% too narrow, by our tests, and can be under half the real one."]}, "run_times": {"this_property": ["r²SCAN DFPT Γ-point phonons, permittivity and Born charges with their ground state (12 atoms, 150 k-points, further k-points of its own for the field's response): 57 s on 16 vCPUs (AMD EPYC).", "r²SCAN single point with band energies, 2 runs (12 atoms, 150 k-points, bands at 105 k-points): 9 to 10 s each on 16 vCPUs (AMD EPYC).", "r²SCAN single point with band energies, 3 runs (12 atoms, 150 k-points): from 14 s (bands at 20 k-points) to 17 s (bands at 46 k-points) on 4 vCPUs (AMD EPYC), summing to 48 s.", "Together these used 23 vCPU-minutes."]}}